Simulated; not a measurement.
{"formula": "Sm2Zn6Ge3", "space_group": "P-62m", "property": "surface energy and work function", "of": {"face": "(1 1 -2 1)", "terminations": ["half a plane of Zn, with Ge at 0.31 Å beneath it as cut", "half a plane of Zn, with 4 Zn at 1.16 Å beneath it as cut"]}, "method": {"name": "r²SCAN on a slab", "program": "our DFT code", "known_error": "In our r²SCAN tests, work functions were 0.2 eV too low on average and up to 0.7 (37 faces of 16 crystals), and five elements' mean surface energies within 21% of measurement; compounds' are untested."}, "notes": ["The surface stress is rough: in our test on one face of a metal, it went from 0.8 to 1.9 N/m with the mesh and the thickness.", "The cut leaves half of one plane on each side, and a face that ends in a whole plane can have very different values.", "The cut breaks 12.4 Sm–Zn (3.21 to 3.38 Å), 9.7 Zn–Zn (2.48 to 2.78 Å), 8.3 Sm–Ge (3.10 Å) and 8.3 Zn–Ge (2.49 to 2.61 Å) bonds per nm², for the two new faces together.", "The slab's two sides differ, so its energy and stress are their means, and any pair of numbers is in the order of the terminations.", "The slab is bare and stoichiometric. A learned potential (PET-OMat) chose its cut and starting positions, from which r²SCAN relaxed it, with its middle held. A reconstruction may have been missed, and no other thickness was tried.", "The remaining notes are on the crystal's structure and ground state.", "Sm is calculated as trivalent, with its 4f electrons held in the core, so their moment and levels are left out. Its PAW file is pslibrary's, regenerated with an added f projector that was set by agreement with VASP."], "caution": "Some of these results are doubtful; see the notes after them.", "structure": {"cell": {"a": 7.56, "c": 4.04}, "sites": [["Sm", "2c", "1/3", "2/3", 0], ["Zn", "3f", 0.1893, 0, 0], ["Zn", "3g", 0.7121, 0, 0.5], ["Ge", "3g", 0.3832, 0, 0.5]], "relaxed_in": "r²SCAN", "starting_structure": "a measured one from the Crystallography Open Database", "slab": {"atoms": 88, "thickness_A": 11.0, "surface_cell": {"a": 8.57, "b": 17.14, "gamma": 80.4}}}, "values": {"mean_surface_energy_J_per_m2": 1.08, "work_function_eV": [4.51, 3.88], "mean_tensile_surface_stress_averaged_over_directions_N_per_m": 1.3, "outer_atoms_move_out_from_slab_middle_A": [{"Zn": -0.49}, {"Zn": 0.1}]}, "ground_state": {"method": "r²SCAN", "program": "our DFT code", "energy_above_hull_meV_per_atom": 0, "magnetic_order_without_4f_moments": "none"}, "notes_on_the_results": {"notes": ["Relaxing forms new Zn–Zn bonds of 2.56 Å in place of severed ones.", "It moves Zn atoms by up to 2.8 Å, so the values are of a face that has rearranged, and may no longer end as it was cut.", "Another cut of this face gives 1.01 J/m², as the mean of its two sides."]}, "run_times": {"this_property": ["The learned potential PET-OMat, first guess at the structure, which DFT may not use (11 atoms): 8 s on 4 vCPUs (AMD EPYC).", "The learned potential PET-OMat, screening and relaxations of candidate slabs, 3 runs (at most 112 atoms): from 49 s (1 face) to 6.0 min (11 faces) on 16 vCPUs (AMD EPYC), summing to 7.7 min.", "Our DFT code, r²SCAN relaxation in a fixed cell, 5 runs (cell with vacuum): from 38 s (22 atoms, 45 k-points, 6 steps) to 15 min (88 atoms, 15 k-points, 11 steps) on 16 vCPUs, summing to 20 min.", "Our DFT code, r²SCAN single point, 8 runs: from 42 s (33 atoms, 64 k-points, cell with vacuum) to 8.7 min (88 atoms, 28 k-points, cell with vacuum) on 16 vCPUs, summing to 17 min.", "Our DFT code, r²SCAN single point, 2 runs (11 atoms): 39 s (1,088 k-points) and 1.8 min (1,120 k-points) on 4 vCPUs (Intel Xeon).", "Together these used 12 vCPU-hours.", "These runs were for 5 cuts of its faces together."]}}